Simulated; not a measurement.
{"title": "A matched pair for the selective deposition of ZnO: ZnEt₂, with SiMe₃(NMe₂) as the inhibitor, on Mo(110) and on Al₂O₃", "precursor": "ZnEt₂ [diethylzinc]", "inhibitor": "SiMe₃(NMe₂) [(dimethylamino)trimethylsilane]", "co-reactant": "H₂O [water]", "series": ["Selective deposition: each precursor, after SiMe₃(NMe₂) [(dimethylamino)trimethylsilane], on two surfaces. The first is bare Mo(110), and the second is amorphous Al₂O₃ with 7.2 OH per nm²"], "method": "Plane-wave PAW DFT, on periodic slabs. Learned potentials quenched any glass and proposed the poses and paths, and r²SCAN+rVV10 refined the lowest, so it gives the structures, bond lengths and charges. The other functionals' energies are single points on those structures, with hybrids only where the slab has a gap. A lower pose or path may exist, and only a few sorts of first reaction were searched. On a layer those were up to three sorts at what is left of the surface, and one attack on the inhibitor.", "known_errors": "Such calculations failed our test of whether they predict a measured selectivity. A kinetic rule, which we fixed beforehand, turned their energies into a call of growth on one surface, on the other, or with no selectivity. It was right for 22 of 50 published cases (44%), where always saying “no selectivity” is right for 25. Of the 25 selective cases it got 6 and had 3 backwards, and it called 9 of the other 25 selective. Where all the functionals agreed it was right for 19 of 38. On 24 further cases it got 11, as does that same guess. This tests the slabs, the energies and that rule together, and says nothing of any one energy's accuracy. The simpler comparisons of rates that are given here weren't tested themselves, and neither they nor the methods' agreement should be read as a forecast of whether or where a film grows. Each surface is one small, ideal patch, which is taken to stay as it is. A rate is that of the most reactive site that was found, however scarce, so a face with few such sites can seem as reactive as one with many. Steps, grain boundaries, dirt, later reactions, the precursor's decomposition in the gas and the growth of nuclei are left out, so a ratio of first steps' rates isn't a film's selectivity. This method's transition states missed our check against measurements: r²SCAN+rVV10 put 18 of 19, mostly of small molecules on silicon and metals, lower against the gas than experiments do, and was off by 0.38 eV on average (76% of their mean size, or 3.7 decades in a rate at 250 °C), and rev-vdW-DF2 by 0.30 eV (59%). A second check judged r²SCAN+rVV10's mean errors by pass marks that we fixed beforehand. Its measurements are mostly of small molecules, and its desorptions mostly of weakly bound ones, near 200 K. The 55 free-energy barriers to desorption from metals were 22% off, mostly too high, which passes, but is no better than guessing one value for all (rev-vdW-DF2 was 30% off, mostly too low, and misses). Without Au and Ag r²SCAN+rVV10's error is 32%, which would miss. The 31 on bare oxides and graphite were 18% off, which passes (rev-vdW-DF2 was 29% off, and misses). The 20 prefactors of desorption were 1.5 decades off, mostly too high, which only just passes, but is no better than guessing one value for all. The 16 free-energy barriers to a first reaction on metals were 26% off, mostly too low, which misses (rev-vdW-DF2 was 26% off, mostly too low, and misses). The 14 free-energy barriers to a layer's decomposition on metals were 51% off, mostly too high, which misses, and is no better than guessing one value for all (rev-vdW-DF2 was 50% off, and misses). The worst was four times too high, in a perfect layer that left its fragments no free site, and 3 more layers gave no value. The 10 chances that a precursor reacts at a collision were 4.2 decades off, too high in 8, which misses, and is no better than guessing one value for all (rev-vdW-DF2 was 4.0 decades off, too high in 8, and misses). About half of those references are our estimates from the dose that saturates a face, whereas the calculation is for its best site. The 12 chances that H₂ or CH₄ reacts at a collision with a metal were 1.6 decades off, too high in 12, which passes (rev-vdW-DF2 was 1.0 decades off, too high in 10, and passes). The 43 full layers' densities were 27% off, which misses. On metals the outcome was right for 42 of 43 molecules that react on heating, and 18 of 27 that leave whole, which misses. Another 5 of its slowest cases hadn't ended. No rate was checked for a precursor of Mo, Ru or Hf, on a native oxide, or for any precursor on a layer. The Al₂O₃ slab isn't in its lowest form. The values here count from the slab as it was prepared, unless they say otherwise.", "definitions": "Energies are electronic ones, in eV, with no zero-point term. A binding energy, a top and a reaction energy count from the surface and the molecule apart, and are negative where they lie lower. A reaction's top is its highest saddle, or what stands in for one, and its products may lie higher still. Its barrier is that top above the whole molecule's bound state, as it's given. No barrier was searched between that state and the gas or a path's start, so the desorption barrier is taken as the binding's size. A reaction's values are those of the site where its path was followed, and its product may lie lower at another. A table of the fastest reaction's rates takes each method's own fastest at each temperature. But on a layer each reaction's way in from the gas was followed too, and gives the top where it's the harder step. A layer's loss counts from the intact layer, with any co-reactant apart. It's that of one of the better-held molecules, so a weaker one may go sooner, and the last ones later. A method that has no value for it is given r²SCAN+rVV10's in the fates. Those and the uptakes are a freshly dosed layer's, before any co-reactant. A star marks what is bound to the surface, and ·H a molecule or ligand that has taken up a hydrogen.", "rates": {"about": "Rates are by transition-state theory, from each named method's energies on r²SCAN+rVV10's structures, with a value for each temperature. The spread is the range of the methods' logarithms. rev-vdW-DF2 and optB88-vdW are close kin, so their agreement shows little. Gases are ideal, with their translation, rigid rotation, symmetry number and spin. Calculated vibrations are r²SCAN+rVV10's harmonic ones, of the whole molecule and of the surface's light atoms that it engages. A small imaginary one counts as real, and any under 50 cm⁻¹ is raised to that. Estimated vibrations come from a rule of ours, which turns a gas's rigid motions into soft vibrations and is fitted to calculated ones, so their prefactors are only typical ones. On 919 calculated states, most of them outside that fit, it misses the free energy's thermal part by 12% on average (about 13-fold in a rate at 280 °C), and by far more with bulky ligands, so it's shifted to match a like calculated state where there is one. For a bulky precursor that is bonded or reacting on an insulator's layer, that shift instead comes from fits of ours to how tightly its structure is held, made on about 4,000 calculated states. With each face left out in turn, they miss those states' thermal part by 5% on average (about threefold in a rate at 250 °C). They're less sure in the most crowded states, and at a top that is no saddle. On a conductor's layer the same fits are used, and are less sure, since they were made on insulators. They're corrected there by half of their mean miss on the clean face, for that precursor or else for others. Every site is taken to cover 0.2 nm², to match the calculated one, to ignore its neighbours and to trap each molecule that strikes it while it's empty. Desorption follows from that by detailed balance. “At once” marks a constant over kT/h, about 10¹³ s⁻¹, where this theory fails and no spread is given. A reaction's rate is how fast an unreacted site is converted for good, if that were its only reaction. A product can fall back until its by-product leaves, or until a further step uses it up, which is assumed to take a second. Only the time that a site spends unreacted is counted, so a rate can exceed that step's. A reaction with no barrier, whose product lies below the bound molecule, is taken straight from the gas, with no wait as that molecule, so its rate is an upper limit. A layer's group that leaves as a molecule counts as lost only once it's in the gas. An H atom that splits off an arriving molecule on a metal is assumed not to return. The rate includes the wait for a molecule, so it can't exceed the collisions, and methods that all reach that limit may still differ on the barrier. Tunnelling, other conformers and a weakly bound molecule's free gliding are left out, so the spread isn't the whole error. These are single steps on an ideal face, and not rates of growth.", "celsius": [150, 250, 350], "pressures_Pa": {"precursor": 10, "inhibitor": 100, "co-reactant": 100}}, "surfaces": {"Mo(110)": {"is": "bare Mo(110)", "work_function_eV": {"r²SCAN+rVV10": 4.74}}, "Al₂O₃": {"is": "amorphous Al₂O₃ with 7.2 OH per nm²", "note": "This is one patch of 1.1 nm² of one glass, whose sites differ from each other and from other patches'.", "slab's_band_edges_from_the_vacuum_eV": {"r²SCAN+rVV10": {"highest_filled": -6.72, "lowest_empty": -2.14}, "HSE06-D3(BJ)": {"highest_filled": -7.6, "lowest_empty": -1.92}}}}, "precursor_on_the_clean_surfaces": {"Mo(110)": {"cell": "1.12 nm², 64 atoms before the gas, 3×3 k-points and 510 eV", "whole_molecule": {"held_by": "4 bonds between its Zn and the face's Mo and 1 bond between its C and the face's Mo", "shortest_distances_Å": {"its Zn to the face's Mo": 2.58, "its C to the face's Mo": 2.37}, "its_most_stretched_bond": "Zn–C, by 15%", "bader_charge_of_the_bound_molecule_e": -0.44, "binding_energy_eV": {"r²SCAN+rVV10": -2.04, "rev-vdW-DF2": -1.68, "optB88-vdW": -1.68, "spread": "0.36 eV (18%)"}, "vibrations": "calculated", "desorption": {"log10_prefactor_per_second_at_250_C": 17.2, "log10_rate_constant_per_second": {"r²SCAN+rVV10": [-6.7, -2.1, 1.0], "rev-vdW-DF2": [-2.4, 1.4, 3.9], "optB88-vdW": [-2.4, 1.4, 3.9], "spread": [4.3, 3.5, 2.9]}}}, "fastest_reaction_by_r²SCAN+rVV10_at_250_C": {"equation": "ZnEt₂ → C₄H₉Zn* + H*, by C–H scission", "doubts": ["Some of these results are doubtful; see the notes after them."], "sort": "scission of one of its C–H bonds", "lengths_at_its_top_Å": {"C–H, parting": 1.66}, "bader_charge_of_the_gas's_atoms_at_its_end_e": -1.33, "barrier_eV": {"r²SCAN+rVV10": 0.32, "rev-vdW-DF2": 0.26, "optB88-vdW": 0.28, "spread": "0.06 eV (19%)"}, "top_eV": {"r²SCAN+rVV10": -1.72, "rev-vdW-DF2": -1.42, "optB88-vdW": -1.4, "spread": "0.32 eV (19%)"}, "vibrations": "calculated and estimated", "log10_prefactor_per_second_at_250_C": 13.3, "notes_on_the_results": {"doubts": ["In its product's settled form a further bond (Zn–C) is 37% longer than in the gas, and so has all but parted.", "Its reaction energy is that of a lower form of the product, to which no way was calculated."]}}, "log10_rate_of_the_fastest_reaction_per_site_per_second": {"r²SCAN+rVV10": [4.4, 4.3, 4.3], "rev-vdW-DF2": [4.4, 4.3, 4.3], "optB88-vdW": [4.4, 4.3, 4.3], "spread": [0.0, 0.0, 0.0]}, "other_reactions": [{"equation": "ZnEt₂ → ZnEt* + Et*", "doubts": ["Some of these results are doubtful; see the notes after them."], "notes_on_the_results": {"doubts": ["Its saddle is very loose, or another motion's."]}}, {"equation": "ZnEt₂ → ZnC₂H₅* + C₂H₅*", "no_result": "DFT followed it, but its top, its product or its rate was unsound, so its values are left out. As calculated it wasn't clearly faster than those that are given, though it might be."}]}, "Al₂O₃": {"cell": "1.11 nm², 111 atoms before the gas, 1×1 k-points and 540 eV", "whole_molecule": {"held_by": "no bond or hydrogen bond, going by distances", "shortest_distances_Å": {"its Zn to the face's O": 2.32}, "bader_charge_of_the_bound_molecule_e": -0.03, "binding_energy_eV": {"r²SCAN+rVV10": -1.12, "rev-vdW-DF2": -0.85, "optB88-vdW": -1.09, "HSE06-D3(BJ)": -1.15, "ωB97M-V": -1.15, "spread": "0.30 eV (27%)"}, "vibrations": "calculated", "desorption": {"log10_prefactor_per_second_at_250_C": 17.3, "log10_rate_constant_per_second": {"r²SCAN+rVV10": [5.1, 7.4, 9.0], "rev-vdW-DF2": [8.2, 10.0, 11.1], "optB88-vdW": [5.3, 7.7, 9.2], "HSE06-D3(BJ)": [4.7, 7.1, 8.7], "ωB97M-V": [4.7, 7.1, 8.7], "spread": [3.5, 2.9, 2.4]}}}, "fastest_reaction_by_r²SCAN+rVV10_at_250_C": {"equation": "O–H* + ZnEt₂ → O–ZnEt* + C₂H₆", "sort": "exchange of its Et with the face's O–H", "lengths_at_its_top_Å": {"O–H, parting": 1.21, "Zn–C, parting": 2.09, "H–C, forming": 1.48, "Zn–O, forming": 2.74}, "barrier_eV": {"r²SCAN+rVV10": 0.41, "rev-vdW-DF2": 0.43, "optB88-vdW": 0.47, "HSE06-D3(BJ)": 0.51, "ωB97M-V": 0.59, "spread": "0.18 eV (44%)"}, "top_eV": {"r²SCAN+rVV10": -0.71, "rev-vdW-DF2": -0.42, "optB88-vdW": -0.63, "HSE06-D3(BJ)": -0.64, "ωB97M-V": -0.57, "spread": "0.29 eV (41%)"}, "reaction_energy_with_the_by_product_in_the_gas_eV": {"r²SCAN+rVV10": -2.03, "rev-vdW-DF2": -1.79, "optB88-vdW": -1.94, "HSE06-D3(BJ)": -2.0, "ωB97M-V": -2.0, "spread": "0.24 eV (12%)"}, "desorption_barrier_of_the_by_product_eV": {"r²SCAN+rVV10": 0.32, "rev-vdW-DF2": 0.2, "optB88-vdW": 0.34, "HSE06-D3(BJ)": 0.31, "ωB97M-V": 0.33, "spread": "0.14 eV (44%)"}, "vibrations": "calculated", "log10_prefactor_per_second_at_250_C": 12.0}, "log10_rate_of_the_fastest_reaction_per_site_per_second": {"r²SCAN+rVV10": [4.4, 4.3, 4.1], "rev-vdW-DF2": [3.9, 3.0, 2.4], "optB88-vdW": [4.4, 4.2, 3.9], "HSE06-D3(BJ)": [4.4, 4.3, 3.9], "ωB97M-V": [4.3, 4.1, 3.5], "spread": [0.5, 1.3, 1.7]}, "other_reactions": [{"equation": "ZnEt₂ → ZnEt* + Et*", "doubts": ["Its top is the highest structure on the lowest way through all that DFT's search calculated, and may be no true saddle."], "r²SCAN+rVV10": {"reaction_energy_eV": -0.31}, "notes_on_the_results": {"doubts": ["At 250 °C its product mostly falls back."]}}]}}, "inhibitor_on_the_clean_surfaces": {"Mo(110)": {"cell": "1.12 nm², 64 atoms before the gas, 3×3 k-points and 510 eV", "whole_molecule": {"held_by": "1 bond between its N and the face's Mo", "shortest_distances_Å": {"its N to the face's Mo": 2.45}, "its_most_stretched_bond": "Si–N, by 5%", "bader_charge_of_the_bound_molecule_e": -0.12, "binding_energy_eV": {"r²SCAN+rVV10": -1.33, "rev-vdW-DF2": -1.1, "optB88-vdW": -1.15, "spread": "0.23 eV (17%)"}, "vibrations": "calculated", "desorption": {"log10_prefactor_per_second_at_250_C": 18.6, "log10_rate_constant_per_second": {"r²SCAN+rVV10": [3.2, 6.1, 8.1], "rev-vdW-DF2": [5.9, 8.4, 10.0], "optB88-vdW": [5.3, 7.9, 9.6], "spread": [2.7, 2.3, 1.9]}}}, "fastest_reaction_by_r²SCAN+rVV10_at_250_C": {"equation": "SiMe₃(NMe₂) → C₅H₁₄NSi* + H*, by C–H scission", "doubts": ["Some of these results are doubtful; see the notes after them."], "sort": "scission of one of its C–H bonds", "lengths_at_its_top_Å": {"C–H, parting": 1.43}, "bader_charge_of_the_gas's_atoms_at_its_end_e": -1.11, "barrier_eV": {"r²SCAN+rVV10": 0.41, "rev-vdW-DF2": 0.4, "optB88-vdW": 0.48, "spread": "0.08 eV (20%)"}, "top_eV": {"r²SCAN+rVV10": -0.92, "rev-vdW-DF2": -0.7, "optB88-vdW": -0.67, "spread": "0.25 eV (27%)"}, "vibrations": "calculated", "log10_prefactor_per_second_at_250_C": 12.0, "notes_on_the_results": {"doubts": ["Its reaction energy is that of a lower form of the product, to which no way was calculated."]}}, "log10_rate_of_the_fastest_reaction_per_site_per_second": {"r²SCAN+rVV10": [5.4, 5.3, 5.3], "rev-vdW-DF2": [5.4, 5.3, 4.8], "optB88-vdW": [5.4, 5.2, 4.6], "spread": [0.0, 0.1, 0.7]}, "other_reactions": [{"equation": "SiMe₃(NMe₂) → SiC₄H₁₂N* + CH₃*", "doubts": ["Some of these results are doubtful; see the notes after them."], "notes_on_the_results": {"doubts": ["Its reaction energy is that of a lower form of the product, to which no way was calculated."]}}, {"equation": "SiMe₃(NMe₂) → SiMe₃* + NMe₂*", "doubts": ["Some of these results are doubtful; see the notes after them."], "notes_on_the_results": {"doubts": ["No path was found.", "On its path the molecule comes near its periodic image, so the values include that contact."]}}]}, "Al₂O₃": {"cell": "1.11 nm², 111 atoms before the gas, 1×1 k-points and 540 eV", "whole_molecule": {"held_by": "1 bond between its N and the face's Al", "shortest_distances_Å": {"its N to the face's Al": 2.11}, "its_most_stretched_bond": "Si–N, by 6%", "bader_charge_of_the_bound_molecule_e": 0.01, "binding_energy_eV": {"r²SCAN+rVV10": -1.18, "rev-vdW-DF2": -1.04, "optB88-vdW": -1.27, "HSE06-D3(BJ)": -1.15, "ωB97M-V": -1.3, "spread": "0.26 eV (22%)"}, "vibrations": "calculated", "desorption": {"log10_prefactor_per_second_at_250_C": 20.1, "log10_rate_constant_per_second": {"r²SCAN+rVV10": [7.9, 10.2, 11.8], "rev-vdW-DF2": [9.6, 11.6, 12.9], "optB88-vdW": [6.8, 9.4, 11.1], "HSE06-D3(BJ)": [8.2, 10.5, 12.0], "ωB97M-V": [6.4, 9.1, 10.8], "spread": [3.2, 2.5, 2.1]}}}, "fastest_reaction_by_r²SCAN+rVV10_at_250_C": {"equation": "O–H* + SiMe₃(NMe₂) → O–SiMe₃* + HNMe₂", "doubts": ["Some of these results are doubtful; see the notes after them."], "sort": "exchange of its NMe₂ with the face's O–H", "lengths_at_its_top_Å": {"O–H, parting": 1.99, "H–N, forming": 1.04, "Si–O, forming": 2.71}, "barrier_eV": {"r²SCAN+rVV10": 0.79, "rev-vdW-DF2": 0.74, "optB88-vdW": 0.76, "HSE06-D3(BJ)": 0.78, "ωB97M-V": 0.87, "spread": "0.13 eV (16%)"}, "top_eV": {"r²SCAN+rVV10": -0.39, "rev-vdW-DF2": -0.3, "optB88-vdW": -0.51, "HSE06-D3(BJ)": -0.37, "ωB97M-V": -0.43, "spread": "0.21 eV (54%)"}, "reaction_energy_with_the_by_product_in_the_gas_eV": {"r²SCAN+rVV10": -1.04, "rev-vdW-DF2": -0.95, "optB88-vdW": -1.1, "HSE06-D3(BJ)": -1.12, "ωB97M-V": -1.07, "spread": "0.17 eV (16%)"}, "desorption_barrier_of_the_by_product_eV": {"r²SCAN+rVV10": 0.86, "rev-vdW-DF2": 0.82, "optB88-vdW": 0.94, "HSE06-D3(BJ)": 0.86, "ωB97M-V": 0.81, "spread": "0.13 eV (15%)"}, "vibrations": "calculated", "log10_prefactor_per_second_at_250_C": 13.1, "notes_on_the_results": {"doubts": ["Its saddle is very loose, or another motion's."]}}, "log10_rate_of_the_fastest_reaction_per_site_per_second": {"r²SCAN+rVV10": [1.1, 0.5, 0.1], "rev-vdW-DF2": [0.0, -0.4, -0.6], "optB88-vdW": [2.5, 1.6, 1.1], "HSE06-D3(BJ)": [0.8, 0.3, -0.1], "ωB97M-V": [1.5, 0.9, 0.4], "spread": [2.5, 2.0, 1.7]}, "other_reactions": [{"equation": "SiMe₃(NMe₂) → SiMe₃* + NMe₂*", "r²SCAN+rVV10": {"reaction_energy_eV": 0.02}, "notes_on_the_results": {"doubts": ["At 250 °C its product mostly falls back."]}}]}}, "inhibitor_layers": {"Mo(110)": {"form": "a layer of SiC₅H₁₄N from SiMe₃(NMe₂), held by C–Mo and N–Mo bonds (SiMe₃(NMe₂) → SiC₅H₁₄N* + ½ H₂)", "molecules_in_the_cell": 3, "molecules_per_nm2": 2.0, "height_Å": 5.5, "bonds_to_the_face": {"C–Mo": {"for_each_molecule": 2.3, "mean_Å": 2.36}, "N–Mo": {"for_each_molecule": 1.0, "mean_Å": 2.44}}, "share_of_the_face_hidden_from_above": 0.82, "widest_opening_from_above_Å": 1.9, "widest_opening_with_one_missing_Å": 7.2, "energy_of_adding_the_first_eV": {"r²SCAN+rVV10": -1.64, "rev-vdW-DF2": -1.46, "optB88-vdW": -1.42, "spread": "0.22 eV (13%)"}, "loss_by_heat": {"equation": "C₅H₁₄NSi* → CH₂* + C₄H₁₂NSi*", "doubts": ["Only the scission of one of each molecule's Si–C bonds was searched. Its other bonds may part far sooner.", "Some of these results are doubtful; see the notes after them."], "top_eV": {"r²SCAN+rVV10": 0.28, "rev-vdW-DF2": 0.26, "optB88-vdW": 0.36, "spread": "0.10 eV (36%)"}, "vibrations": "calculated and estimated", "log10_rate_of_crossing_its_top_per_molecule_per_second": {"r²SCAN+rVV10": [9.5, 10.1, 10.5], "rev-vdW-DF2": [9.8, 10.3, 10.7], "optB88-vdW": [8.6, 9.4, 9.9], "spread": [1.2, 0.9, 0.8]}, "notes_on_the_results": {"doubts": ["By r²SCAN+rVV10 at 250 °C its product mostly falls back, so its rate of crossing is an upper limit on its decomposing by this path.", "In C₅H₁₄NSi* → CH₂* + C₄H₁₂NSi* nothing was followed to the gas. Its products lie where the path ended, which may be far above their lowest places. So the molecule may decompose nearly as fast as it crosses that top."]}}, "loss_by_H₂O": {"equation": "C₅H₁₄NSi* + H₂O → SiMe₃(NMe₂) + OH*", "doubts": ["Some of these results are doubtful; see the notes after them."], "top_eV": {"r²SCAN+rVV10": 0.18, "rev-vdW-DF2": 0.24, "optB88-vdW": 0.16, "spread": "0.08 eV (44%)"}, "reaction_energy_with_the_by_product_in_the_gas_eV": {"r²SCAN+rVV10": 0.45, "rev-vdW-DF2": 0.39, "optB88-vdW": 0.39, "spread": "0.06 eV (13%)"}, "the_same_with_the_product_settled_to_a_lower_form_which_the_rates_do_not_use_eV": {"r²SCAN+rVV10": -0.12, "rev-vdW-DF2": -0.11, "optB88-vdW": -0.07, "spread": "0.05 eV (42%)"}, "vibrations": "calculated", "log10_rate_per_molecule_per_second": {"r²SCAN+rVV10": [1.1, 1.3, 1.6], "rev-vdW-DF2": [0.4, 0.8, 1.1], "optB88-vdW": [1.3, 1.5, 1.7], "spread": [0.9, 0.7, 0.6]}, "notes_on_the_results": {"doubts": ["This is of H₂O's binding. The face has rearranged under the bound molecule, in that 1 of its Mo–H and 1 of its Mo–C bonds parted. The binding includes that, and no barrier to it was searched for.", "The layer is crowded, in that its weakest molecule gains 0.4 eV less than a lone one in r²SCAN+rVV10. Any one molecule's loss can relieve that, so a fast loss may only thin the layer."]}}}, "Al₂O₃": {"form": "a layer of SiC₃H₉ from SiMe₃(NMe₂), held by Si–O bonds, in place of some of the face's H (SiMe₃(NMe₂) + H* → SiC₃H₉* + C₂H₇N)", "molecules_in_the_cell": 3, "molecules_per_nm2": 2.7, "height_Å": 3.8, "bonds_to_the_face": {"Si–O": {"for_each_molecule": 1.0, "mean_Å": 1.63}}, "share_of_the_face_hidden_from_above": 0.8, "widest_opening_from_above_Å": 3.7, "widest_opening_with_one_missing_Å": 4.5, "face's_protons_left_in_the_cell": {"O–H": 5}, "energy_of_adding_the_first_eV": {"r²SCAN+rVV10": -1.11, "rev-vdW-DF2": -0.98, "optB88-vdW": -1.13, "HSE06-D3(BJ)": -1.21, "ωB97M-V": -1.12, "spread": "0.23 eV (21%)"}, "loss_by_heat": {"equation": "C₃H₉OSi* + H* → C₃H₁₀OSi", "top_eV": {"r²SCAN+rVV10": 0.56, "rev-vdW-DF2": 0.49, "optB88-vdW": 0.5, "HSE06-D3(BJ)": 0.61, "ωB97M-V": 0.6, "spread": "0.12 eV (21%)"}, "note": "In r²SCAN+rVV10 its top is crossed far faster than this, and the rate is set by the escape of what leaves.", "reaction_energy_with_the_by_product_adsorbed_eV": {"r²SCAN+rVV10": 0.43, "rev-vdW-DF2": 0.39, "optB88-vdW": 0.38, "HSE06-D3(BJ)": 0.45, "ωB97M-V": 0.38, "spread": "0.07 eV (16%)"}, "reaction_energy_with_the_by_product_in_the_gas_eV": {"r²SCAN+rVV10": 1.61, "rev-vdW-DF2": 1.56, "optB88-vdW": 1.82, "HSE06-D3(BJ)": 1.65, "ωB97M-V": 1.65, "spread": "0.26 eV (16%)"}, "vibrations": "calculated", "log10_rate_per_molecule_per_second": {"r²SCAN+rVV10": [0.8, 4.3, 6.6], "rev-vdW-DF2": [1.3, 4.7, 7.0], "optB88-vdW": [-1.7, 2.3, 5.0], "HSE06-D3(BJ)": [0.3, 3.9, 6.3], "ωB97M-V": [0.2, 3.8, 6.3], "spread": [3.0, 2.4, 2.0]}}, "loss_by_H₂O": {"equation": "C₃H₉OSi* + H₂O → C₃H₁₀OSi + OH*", "doubts": ["Some of these results are doubtful; see the notes after them."], "top_eV": {"r²SCAN+rVV10": 0.39, "rev-vdW-DF2": 0.47, "optB88-vdW": 0.47, "HSE06-D3(BJ)": 0.58, "ωB97M-V": 0.52, "spread": "0.19 eV (49%)"}, "reaction_energy_with_the_by_product_in_the_gas_eV": {"r²SCAN+rVV10": 0.65, "rev-vdW-DF2": 0.58, "optB88-vdW": 0.78, "HSE06-D3(BJ)": 0.81, "ωB97M-V": 0.76, "spread": "0.23 eV (35%)"}, "vibrations": "calculated", "log10_rate_per_molecule_per_second": {"r²SCAN+rVV10": [-3.2, -2.3, -1.7], "rev-vdW-DF2": [-4.2, -3.1, -2.4], "optB88-vdW": [-4.2, -3.1, -2.4], "HSE06-D3(BJ)": [-5.4, -4.1, -3.2], "ωB97M-V": [-4.8, -3.6, -2.7], "spread": [2.2, 1.8, 1.5]}, "notes_on_the_results": {"doubts": ["A stretch of its way has no located saddle, and a higher one may lie there."]}}}}, "precursor_on_a_full_layer": {"Al₂O₃": {"note": "These take the layer as given, though r²SCAN+rVV10 doesn't show it to stay at 150 or 250 or 350 °C.", "cell": "1.11 nm², with 147 atoms in the slab and its layer, 1×1 k-points and a cutoff of 540 eV", "not_searched": ["The clean face's reaction ZnEt₂ → ZnEt* + Et* wasn't searched here."], "whole_molecule": {"held_by": "no bond or hydrogen bond, going by distances", "shortest_distances_Å": {"its Zn to an inhibitor's H": 2.69}, "height_of_its_Zn_above_the_undisturbed_layer's_highest_heavy_atom_Å": -0.3, "bader_charge_of_the_bound_molecule_e": 0.01, "binding_energy_eV": {"r²SCAN+rVV10": -0.75, "rev-vdW-DF2": -0.62, "optB88-vdW": -0.88, "HSE06-D3(BJ)": -0.79, "ωB97M-V": -0.81, "spread": "0.26 eV (35%)"}, "vibrations": "estimated", "desorption": {"log10_prefactor_per_second_at_250_C": 17.0, "log10_rate_constant_per_second": {"r²SCAN+rVV10": [9.4, 10.9, 11.9], "rev-vdW-DF2": [10.9, 12.1, 12.9], "optB88-vdW": [7.8, 9.6, 10.7], "HSE06-D3(BJ)": [8.9, 10.4, 11.5], "ωB97M-V": [8.7, 10.3, 11.3], "spread": [3.1, 2.5, 2.2]}}}, "fastest_reaction_by_r²SCAN+rVV10_at_250_C": {"equation": "O–H* + ZnEt₂ → O–ZnEt* + C₂H₆", "sort": "exchange of its Et with the face's O–H", "lengths_at_its_top_Å": {"O–H, parting": 1.22, "Zn–C, parting": 2.13, "H–C, forming": 1.44, "Zn–O, forming": 2.76}, "barrier_eV": {"r²SCAN+rVV10": 0.71, "rev-vdW-DF2": 0.8, "optB88-vdW": 0.85, "HSE06-D3(BJ)": 0.8, "ωB97M-V": 0.84, "spread": "0.14 eV (20%)"}, "top_eV": {"r²SCAN+rVV10": -0.03, "rev-vdW-DF2": 0.18, "optB88-vdW": -0.04, "HSE06-D3(BJ)": 0.0, "ωB97M-V": 0.03, "spread": "0.22 eV"}, "desorption_barrier_of_the_by_product_eV": {"r²SCAN+rVV10": 0.3, "rev-vdW-DF2": 0.21, "optB88-vdW": 0.36, "HSE06-D3(BJ)": 0.26, "ωB97M-V": 0.37, "spread": "0.16 eV (53%)"}, "vibrations": "calculated and estimated", "log10_prefactor_per_second_at_250_C": 12.1}, "log10_rate_of_the_fastest_reaction_per_site_per_second": {"r²SCAN+rVV10": [0.1, -0.1, -0.2], "rev-vdW-DF2": [-2.5, -2.2, -2.0], "optB88-vdW": [0.1, -0.1, -0.2], "HSE06-D3(BJ)": [-0.4, -0.5, -0.5], "ωB97M-V": [-0.7, -0.7, -0.7], "spread": [2.6, 2.1, 1.8]}, "other_reactions": [{"equation": "O–[C₃H₉Si]* + ZnEt₂ → O–ZnEt* + [C₃H₉Si]Et, where the inhibitor's group is in square brackets"}]}}, "precursor_on_a_layer_with_one_molecule_missing": {"Mo(110)": {"note": "These take the layer as given, though r²SCAN+rVV10 doesn't show it to stay at 150 or 250 or 350 °C.", "cell": "1.54 nm², with 130 atoms in the slab and its layer, 2×2 k-points and a cutoff of 510 eV", "not_searched": ["No further reaction was searched, since in the learned potential the precursor reacts freely with the face itself."], "whole_molecule": {"held_by": "bonding of its Zn to the face's Mo and bonding of its C to the face's Mo", "shortest_distances_Å": {"its Zn to the face's Mo": 2.57}, "height_of_its_Zn_above_the_undisturbed_layer's_highest_heavy_atom_Å": -2.7, "bader_charge_of_the_bound_molecule_e": -0.51, "binding_energy_eV": {"r²SCAN+rVV10": -2.04, "rev-vdW-DF2": -1.72, "optB88-vdW": -1.8, "spread": "0.32 eV (16%)"}, "vibrations": "estimated", "desorption": {"log10_prefactor_per_second_at_250_C": 17.1, "log10_rate_constant_per_second": {"r²SCAN+rVV10": [-6.4, -1.9, 1.1], "rev-vdW-DF2": [-2.6, 1.2, 3.7], "optB88-vdW": [-3.6, 0.4, 3.1], "spread": [3.8, 3.1, 2.6]}}}, "fastest_reaction_by_r²SCAN+rVV10_at_250_C": {"equation": "ZnEt₂ → its products* (Zn–C parted)", "doubts": ["Some of these results are doubtful; see the notes after them."], "sort": "the reaction of a pose as DFT relaxed it", "vibrations": "estimated", "notes_on_the_results": {"doubts": ["No barrier was found on the path to its product, so its rate is an upper limit.", "That nothing hinders its way from the gas is the learned potential's finding alone."]}}, "log10_rate_of_the_fastest_reaction_per_site_per_second": {"r²SCAN+rVV10": [4.4, 4.3, 4.3], "rev-vdW-DF2": [4.4, 4.3, 4.3], "optB88-vdW": [4.4, 4.3, 4.3], "spread": [0.0, 0.0, 0.0]}}, "Al₂O₃": {"note": "These take the layer as given, though r²SCAN+rVV10 doesn't show it to stay at 150 or 250 or 350 °C.", "cell": "1.11 nm², with 135 atoms in the slab and its layer, 1×1 k-points and a cutoff of 540 eV", "not_searched": ["The clean face's reaction ZnEt₂ → ZnEt* + Et* wasn't searched here."], "whole_molecule": {"held_by": "bonding of its Zn to the face's O", "shortest_distances_Å": {"its Zn to the face's O": 2.18}, "height_of_its_Zn_above_the_undisturbed_layer's_highest_heavy_atom_Å": -1.8, "bader_charge_of_the_bound_molecule_e": -0.03, "binding_energy_eV": {"r²SCAN+rVV10": -1.22, "rev-vdW-DF2": -0.97, "optB88-vdW": -1.28, "HSE06-D3(BJ)": -1.25, "ωB97M-V": -1.28, "spread": "0.31 eV (25%)"}, "vibrations": "estimated", "desorption": {"log10_prefactor_per_second_at_250_C": 17.8, "log10_rate_constant_per_second": {"r²SCAN+rVV10": [4.7, 7.2, 8.9], "rev-vdW-DF2": [7.6, 9.6, 10.9], "optB88-vdW": [3.9, 6.6, 8.4], "HSE06-D3(BJ)": [4.2, 6.8, 8.6], "ωB97M-V": [3.9, 6.6, 8.4], "spread": [3.7, 3.0, 2.5]}}}, "fastest_reaction_by_r²SCAN+rVV10_at_250_C": {"equation": "O–H* + ZnEt₂ → O–ZnEt* + C₂H₆", "doubts": ["Some of these results are doubtful; see the notes after them."], "sort": "exchange of its Et with the face's O–H", "lengths_at_its_top_Å": {"O–H, parting": 1.24, "Zn–C, parting": 2.08, "H–C, forming": 1.48, "Zn–O, forming": 2.77}, "barrier_eV": {"r²SCAN+rVV10": 0.43, "rev-vdW-DF2": 0.42, "optB88-vdW": 0.45, "HSE06-D3(BJ)": 0.49, "ωB97M-V": 0.6, "spread": "0.18 eV (42%)"}, "top_eV": {"r²SCAN+rVV10": -0.79, "rev-vdW-DF2": -0.55, "optB88-vdW": -0.83, "HSE06-D3(BJ)": -0.76, "ωB97M-V": -0.68, "spread": "0.28 eV (35%)"}, "reaction_energy_with_the_by_product_in_the_gas_eV": {"r²SCAN+rVV10": -2.18, "rev-vdW-DF2": -1.95, "optB88-vdW": -2.14, "HSE06-D3(BJ)": -2.18, "ωB97M-V": -2.18, "spread": "0.23 eV (11%)"}, "desorption_barrier_of_the_by_product_eV": {"r²SCAN+rVV10": 0.41, "rev-vdW-DF2": 0.38, "optB88-vdW": 0.54, "HSE06-D3(BJ)": 0.44, "ωB97M-V": 0.45, "spread": "0.16 eV (39%)"}, "vibrations": "calculated and estimated", "log10_prefactor_per_second_at_250_C": 12.3, "notes_on_the_results": {"doubts": ["Other bonds changed too, or an inhibitor was pushed up, and the energies include that."]}}, "log10_rate_of_the_fastest_reaction_per_site_per_second": {"r²SCAN+rVV10": [4.4, 4.3, 4.2], "rev-vdW-DF2": [4.3, 3.9, 3.2], "optB88-vdW": [4.4, 4.3, 4.3], "HSE06-D3(BJ)": [4.4, 4.3, 4.2], "ωB97M-V": [4.4, 4.3, 4.0], "spread": [0.1, 0.4, 1.1]}, "other_reactions": [{"equation": "O–[C₃H₉Si]* + ZnEt₂ → O–ZnEt* + [C₃H₉Si]Et, where the inhibitor's group is in square brackets", "r²SCAN+rVV10": {"reaction_energy_with_the_by_product_in_the_gas_eV": 0.53}}]}}, "comparison": {"about": "These are calculated steps on ideal slabs, and no forecast of whether or where a film grows, even where the methods agree. A rule that we built on such steps called 22 of 50 published cases of selective deposition rightly (44%), where always saying “no selectivity” gets 25. What follows comes from the same states as the rates above. The precursor's uptake is how often an empty site gains it for at least a second. Where the bound molecule stays that long, every collision is assumed to count, less any that a calculated saddle before that state turns back. Otherwise it's the collisions times the chance of its likeliest reaction that leaves its central atom there. It has a range where a product can fall back or carry that atom off, or where the whole molecule, if it ignored its neighbours, would fill most sites but leaves within a second, as the further step that uses that state up takes a second or no time. Where r²SCAN+rVV10 has a by-product leave within that second, its calculated exit is the further step, and gives no range. By our own criterion the inhibitor stays where a lone molecule takes the layer's form within 100 s at 100 Pa, and then can't return to the gas within a second. A form that loses an H to a metal, or an acidic one to a bare metallic nitride's N or a metal's adsorbed O (whose hop to the metal is assumed), stays instead unless it's over 0.2 eV uphill in free energy, with that H adsorbed or gone as H₂ at 0.1 Pa, and always where we lack the H's energy. The layer is then taken to be complete, unless heat removes one of its molecules, or takes one over the top of a scission on a metal (other than a β hydrogen's), within a second, which may only thin it, and the precursor then has no rate. Nor has it where a form that wouldn't last crosses such a top, or loses one of two fragments other than H, sooner than it returns to the gas. Otherwise, where no form stays the surface is taken to be clean, though a few molecules may still break there, and where only another form does, whose layer wasn't calculated, the precursor has no rate. A layer is full by our own cut-off on what a further molecule gains, and a missing molecule's site is as it was before the inhibitor came. Further bonds, cross-links and reactions of a molecule's leftover ligands are left out, and only a few sorts of loss were searched. A form that has given off a by-product is assumed not to return, though on a hydroxylated oxide it might, by taking a neighbouring OH's proton.", "the_inhibitor's_fate": {"Mo(110)": {"note": "These leave out a possible way of decomposing, which wasn't searched.", "r²SCAN+rVV10": ["thins or decomposes", "thins or decomposes", "thins or decomposes"], "rev-vdW-DF2": ["thins or decomposes", "thins or decomposes", "thins or decomposes"], "optB88-vdW": ["thins or decomposes", "thins or decomposes", "thins or decomposes"]}, "Al₂O₃": {"r²SCAN+rVV10": ["thins or decomposes", "thins or decomposes", "thins or decomposes"], "rev-vdW-DF2": ["thins or decomposes", "thins or decomposes", "thins or decomposes"], "optB88-vdW": ["stays", "thins or decomposes", "thins or decomposes"], "HSE06-D3(BJ)": ["thins or decomposes", "thins or decomposes", "thins or decomposes"], "ωB97M-V": ["thins or decomposes", "thins or decomposes", "thins or decomposes"]}}, "log10_of_the_precursor's_uptake_on_Mo(110)_over_that_on_Al₂O₃": {"without the inhibitor": {"r²SCAN+rVV10": [0.0, 0.0, 0.1], "rev-vdW-DF2": [0.5, 1.3, 1.9], "optB88-vdW": [0.0, 0.1, 0.4], "spread": [0.5, 1.3, 1.8]}}, "at_250_C": {"the inhibitor": "By r²SCAN+rVV10, on Mo(110) the inhibitor thins or decomposes, and on Al₂O₃ it thins or decomposes. On Mo(110) heat breaks up a better-held molecule of the layer in very roughly 10^-10 s (C₅H₁₄NSi* → CH₂* + C₄H₁₂NSi*, -0.3 eV), though its fragments may rejoin. What that leaves can differ from the calculated gap. On Mo(110) H₂O removes a better-held molecule of the layer in about 10^-1 s (C₅H₁₄NSi* + H₂O → SiMe₃(NMe₂) + OH*, +0.4 eV), which may only thin it, as it's crowded. What that leaves can differ from the calculated gap. On Al₂O₃ heat removes a better-held molecule of the layer in about 10^-4 s (C₃H₉OSi* + H* → C₃H₁₀OSi, +1.6 eV). What that leaves can differ from the calculated gap. On Al₂O₃ H₂O removes a better-held molecule of the layer in very roughly 10^2 s (C₃H₉OSi* + H₂O → C₃H₁₀OSi + OH*, +0.6 eV). What that leaves can differ from the calculated gap.", "without the inhibitor": "By r²SCAN+rVV10, on Mo(110) the precursor binds by 2.0 eV and stays, and is assumed to be taken up at every collision, which is an upper limit, as any barrier on its way in is left out. On Al₂O₃ the precursor is taken up by reacting (O–H* + ZnEt₂ → O–ZnEt* + C₂H₆), at about 10^4 s⁻¹. Its calculated uptake is within tenfold on the two by r²SCAN+rVV10 and optB88-vdW, but at least tenfold faster on Mo(110) by rev-vdW-DF2. It's over 1 s⁻¹ on both by all 3 methods."}}, "run_times": {"about": "Measured hours of all the calculations that this pair draws on, most of which other records share. A card is a GPU.", "programs": ["dft", "dft", "PET-MAD-S 1.6.0", "simple-dftd3 1.7"], "r²SCAN+rVV10": {"core_hours": 1719.27}, "rev-vdW-DF2": {"core_hours": 175.17}, "optB88-vdW": {"core_hours": 186.72}, "HSE06-D3(BJ)": {"core_hours": 58.98, "card_hours": 0.12}, "ωB97M-V": {"core_hours": 146.44, "card_hours": 0.18}, "searches, and other runs": {"core_hours": 698.4, "card_hours": 0.27}}}